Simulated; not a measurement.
{"material": "amorphous Ta₈₁Pb₁₉ oxide", "family": "optical oxide films and glasses", "design": {"base": "Ta", "second": "Pb", "second_percent": 19, "third": null, "third_percent": 0, "fourth": null, "fourth_percent": 0}, "nominal_atomic_percent": {"O": 68.9, "Pb": 5.91, "Ta": 25.19}, "method": "One cell of this glass, which learned potentials quenched from the melt and DFT then relaxed. One cell's values scatter about the glass's. Springs kept the hot anions from pairing. So fast a quench leaves more disorder than a real glass has, and the composition may really crystallise or unmix. VASP then calculated the cells in r²SCAN+rVV10 at one k-point, without spin. A cell counts as relaxed if no force is over 0.15 eV/Å. A learned potential proposes how the ions follow a strain or a field, and directions in which it slides are pinned. That can leave one cell's modulus a fifth too high. The moduli are Voigt's averages, an upper bound. Neighbours are counted within 1.32 times the cation's usual distance to its three nearest anions, and their means are over the cations. The mean bond length averages each kind of bond's median. The formation energy is from the elements' crystals and molecules, whose runs had their own cutoff and k-meshes, with no correction. The electrons' responses are plain r²SCAN's. The spectrum is of independent electrons on a finer mesh, with the empty bands raised by HSE06's shift. Tauc's line is fitted where α is 30,000 to 200,000 per cm, and no gap is given where it ends well below the cells' lowest transitions. The index is at 633 nm, from ε∞ in a finite field, with that spectrum's dispersion.", "check_against_measurements": {"summary": "Against measurements on dense films and bulk glasses of oxides and oxynitrides, this method's mean error, and its root-mean-square error in a change, were: density 1% low and 5% (45 cases); Young's modulus 18% low and 21% (29 cases); index 1% high and 3% (34 cases); dielectric constant κ 3% low and 37% (76 cases); Tauc gap 13% low and 23% (31 cases, and 1 with no value). Over amorphous materials of all sorts, they were 1% high and 2% for 50 bond lengths, and 1% high and 13% for 53 coordination numbers. No formation energy or thermal conductivity was compared.", "properties": {"density": {"bar": "met", "least_change_taken_as_resolved": "12%"}, "Young's modulus": {"bar": "missed, with an error in a change of 21% (23% among films), against a bar of 11% and 64% for predicting no change", "least_change_taken_as_resolved": "26%"}, "refractive index": {"bar": "missed, with an error in a change of 4.1% among films, against a bar of 3.5% and 19% for predicting no change", "least_change_taken_as_resolved": "7%"}, "dielectric constant κ": {"bar": "missed, with an error in a change of 37% (45% among films), against a bar of 15% and 90% for predicting no change", "least_change_taken_as_resolved": "57%"}, "Tauc gap": {"bar": "missed, with an error in a change of 23%, against a bar of 9% and 39% for predicting no change", "least_change_taken_as_resolved": "26%"}, "mean bond length": {"bar": "missed, with an error in a change of 2.7% among films, against a bar of 2% and 22% for predicting no change", "least_change_taken_as_resolved": "4%"}, "mean coordination number": {"bar": "missed, with an error in a change of 13% (15% among films), against a bar of 10% and 69% for predicting no change", "least_change_taken_as_resolved": "17%"}}}, "atoms_in_the_cell": {"O": 66, "Pb": 6, "Ta": 24}, "density_g_per_cm3": 7.578, "youngs_modulus_gpa": 62.349, "mean_coordination": 5.533, "mean_bond_length_angstrom": 2.063, "formation_energy_ev_per_atom": -2.823, "bulk_modulus_gpa": 46.154, "shear_modulus_gpa": 24.453, "failures": [], "structure_from_the_learned_potential": {"cubic_cell_side_angstrom": 11.451, "positions_angstrom": {"O": [[9.153, 1.529, 0.28], [0.578, 5.023, 7.867], [2.92, 10.424, 0.738], [7.825, 8.471, 0.933], [4.491, 1.374, 7.806], [8.039, 11.045, 2.196], [1.089, 9.875, 7.531], [2.586, 4.159, 0.327], [4.287, 5.661, 2.449], [3.369, 8.611, 3.09], [10.923, 10.928, 1.303], [1.104, 7.766, 0.486], [8.129, 10.335, 10.547], [10.649, 3.264, 9.801], [5.571, 10.615, 3.296], [8.419, 1.397, 8.673], [0.058, 3.546, 1.322], [6.234, 1.186, 0.743], [9.467, 5.234, 0.728], [1.084, 9.175, 2.582], [5.579, 4.463, 0.388], [1.697, 3.012, 9.195], [9.582, 2.024, 2.881], [4.008, 1.174, 2.483], [7.049, 5.976, 1.993], [10.125, 2.818, 7.235], [9.886, 4.808, 3.609], [1.571, 7.249, 7.109], [8.661, 4.778, 8.076], [4.183, 5.787, 10.089], [10.567, 7.008, 2.325], [1.593, 6.67, 4.443], [3.819, 1.333, 10.947], [7.945, 3.466, 1.619], [3.781, 7.42, 0.494], [3.049, 8.855, 5.578], [6.023, 8.407, 10.015], [6.378, 0.976, 5.741], [2.748, 8.61, 9.578], [10.434, 11.153, 9.665], [3.912, 10.23, 7.753], [0.332, 5.4, 10.886], [10.541, 0.651, 5.041], [0.844, 1.15, 7.27], [5.491, 10.126, 0.647], [9.747, 10.705, 7.164], [6.25, 4.864, 4.598], [1.107, 3.601, 5.873], [10.787, 5.933, 5.78], [4.355, 7.537, 7.891], [3.263, 5.162, 6.278], [11.033, 8.346, 4.718], [7.777, 3.657, 10.427], [0.76, 1.609, 11.275], [6.003, 9.487, 5.955], [6.763, 1.778, 3.338], [5.115, 7.276, 4.964], [1.051, 10.467, 4.958], [9.867, 7.755, 10.783], [7.554, 6.42, 10.555], [4.269, 2.591, 4.856], [4.222, 11.157, 5.237], [8.466, 8.786, 8.603], [8.333, 7.159, 4.72], [6.787, 10.904, 8.13], [6.114, 8.284, 3.081]], "Pb": [[10.245, 6.46, 7.963], [0.397, 0.568, 3.144], [2.685, 0.687, 9.087], [6.753, 7.474, 6.639], [8.749, 2.037, 5.234], [5.073, 3.865, 6.465]], "Ta": [[2.531, 8.735, 1.339], [11.446, 11.141, 6.463], [3.991, 5.36, 0.549], [4.442, 0.368, 0.858], [5.826, 6.19, 3.45], [0.467, 3.122, 7.547], [1.45, 8.611, 4.332], [4.355, 7.619, 9.738], [2.626, 8.78, 7.587], [0.926, 3.556, 10.906], [10.036, 6.751, 4.249], [1.526, 5.594, 6.079], [8.6, 10.89, 8.743], [9.839, 3.776, 2.11], [5.325, 11.374, 7.023], [7.963, 8.388, 10.404], [10.917, 6.776, 0.483], [10.664, 0.53, 11.31], [4.812, 9.216, 4.505], [6.775, 9.654, 1.891], [8.94, 3.215, 9.022], [5.109, 1.137, 4.18], [7.479, 5.03, 0.333], [7.761, 1.454, 1.745]]}}, "structure_relaxed_by_dft": {"cubic_cell_side_angstrom": 11.333, "positions_angstrom": {"O": [[9.135, 1.508, 0.254], [0.695, 5.106, 7.762], [2.753, 10.416, 0.798], [7.704, 8.407, 0.878], [4.331, 1.415, 7.704], [8.036, 10.869, 2.251], [1.038, 9.86, 7.63], [2.649, 4.088, 0.488], [4.528, 5.67, 2.523], [3.302, 8.513, 3.125], [10.852, 10.609, 1.014], [1.045, 7.73, 0.529], [8.235, 10.251, 10.407], [10.665, 3.259, 9.564], [5.459, 10.57, 3.228], [8.332, 1.437, 8.397], [0.175, 3.403, 1.304], [6.219, 0.997, 0.727], [9.467, 5.07, 0.635], [1.014, 9.118, 2.694], [5.577, 4.33, 0.441], [1.841, 3.065, 9.112], [9.518, 1.885, 2.834], [3.921, 1.264, 2.449], [7.139, 5.889, 1.957], [10.05, 2.924, 7.082], [9.869, 4.645, 3.539], [1.348, 7.397, 6.665], [8.569, 4.837, 7.988], [4.243, 5.726, 10.1], [10.394, 6.899, 2.256], [1.474, 6.488, 4.209], [3.805, 1.372, 10.83], [7.907, 3.37, 1.589], [3.699, 7.374, 0.553], [3.057, 8.768, 5.556], [5.935, 8.348, 9.88], [6.283, 1.014, 5.704], [2.578, 8.468, 9.525], [10.378, 11.145, 9.263], [3.811, 10.121, 7.7], [0.457, 5.334, 10.775], [10.533, 0.821, 5.081], [0.848, 1.22, 7.303], [5.283, 9.923, 0.632], [9.5, 10.51, 6.921], [6.301, 4.694, 4.693], [1.148, 3.572, 5.821], [10.585, 5.784, 5.683], [4.193, 7.421, 7.888], [3.255, 5.257, 6.191], [10.783, 8.187, 4.658], [7.741, 3.559, 10.278], [0.787, 1.537, 11.056], [5.9, 9.427, 5.974], [6.683, 1.778, 3.277], [5.133, 7.194, 4.951], [0.925, 10.267, 5.066], [9.771, 7.628, 10.567], [7.462, 6.339, 10.42], [4.185, 2.65, 4.841], [4.121, 11.081, 5.163], [8.272, 8.707, 8.434], [8.046, 6.841, 4.423], [6.601, 10.858, 8.165], [6.099, 8.257, 3.086]], "Pb": [[10.161, 6.542, 7.806], [0.329, 0.326, 3.059], [2.576, 0.644, 9.037], [6.419, 7.412, 6.893], [8.677, 2.169, 5.197], [4.982, 3.823, 6.522]], "Ta": [[2.427, 8.706, 1.404], [11.261, 11.079, 6.496], [4.047, 5.316, 0.719], [4.352, 0.369, 0.861], [6.137, 6.131, 3.605], [0.503, 3.157, 7.547], [1.397, 8.412, 4.435], [4.243, 7.551, 9.784], [2.526, 8.705, 7.56], [1.074, 3.509, 10.833], [9.856, 6.597, 4.133], [1.494, 5.51, 5.923], [8.473, 10.797, 8.555], [9.816, 3.625, 2.032], [5.214, 11.304, 6.958], [7.88, 8.287, 10.275], [10.8, 6.665, 0.429], [10.568, 0.451, 11.02], [4.764, 9.132, 4.469], [6.662, 9.596, 1.861], [8.896, 3.23, 8.841], [5.017, 1.203, 4.126], [7.432, 4.92, 0.313], [7.733, 1.372, 1.733]]}}, "run_times": ["melt and quench on the learned potential PET-MAD-S 1.6 (with VASP's single points, to correct its pressure), 6 runs (96 to 103 atoms): 8,019 to 9,516 s each on 4 vCPUs (AMD EPYC).", "r²SCAN+rVV10 relaxation in VASP, 6 runs (96 to 103 atoms): 730 to 2,303 s each on 16 vCPUs (AMD EPYC, Intel Xeon).", "r²SCAN response to a field in VASP, 4 runs (103 atoms): 1,841 to 3,340 s each on 16 vCPUs (AMD EPYC).", "r²SCAN+rVV10 force constants in VASP, 4 runs (103 atoms): 529 to 945 s each on 16 vCPUs (AMD EPYC, Intel Xeon).", "r²SCAN+rVV10 elastic constants in VASP, 6 runs (96 to 103 atoms): 792 to 1,436 s each on 16 vCPUs (AMD EPYC, Intel Xeon).", "HSE06 levels in VASP, 4 runs (103 atoms): 267 to 372 s each on 16 vCPUs (AMD EPYC, Intel Xeon).", "r²SCAN optical spectrum in VASP, 4 runs (103 atoms): 509 to 988 s each on 16 vCPUs (AMD EPYC, Intel Xeon).", "r²SCAN response to a field in VASP (again, by damped steps, as the Born charges had missed their sum rule), 3 runs (103 atoms): 4,664 to 5,700 s each on 16 vCPUs (AMD EPYC)."]}